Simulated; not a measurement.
{"formula": "Ge3Ir2Se3", "space_group": "R-3", "property": "effective masses", "method": {"name": "r²SCAN without spin–orbit coupling or phonons, as the bare bands' conductivity masses, averaged over each edge's carriers at 300 K", "program": "The DFT code and BoltzTraP2 26.3.1", "known_error": "In our tests against HSE06 with spin–orbit coupling, r²SCAN's mean masses were 8% off for the electrons of 12 semiconductors and 13% off for the holes of nine, which were mostly too light."}, "notes": ["A carrier's mass is the harmonic mean over directions.", "The distance to the next band is the least at one k-point, among the states within 0.1 eV of the edge."], "values": {"electron_mass_mₑ": 0.44, "electron_masses_by_direction_mₑ": {"in the ab plane": 0.48, "along c": 0.37}, "electron_density_of_states_mass_mₑ": 0.88, "effective_density_of_conduction_states_at_300_K_per_cm3": 2.1e+19, "conduction_bottom_at": "Γ", "distance_to_the_next_conduction_band_eV": 0.0, "hole_mass_mₑ": 0.18, "hole_masses_by_direction_mₑ": {"in the ab plane": 0.17, "along c": 0.18}, "hole_density_of_states_mass_mₑ": 0.16, "effective_density_of_valence_states_at_300_K_per_cm3": 1.6e+18, "valence_top_at": "Γ", "distance_to_the_next_valence_band_eV": 0.82}, "structure": {"cell": {"a": 12.154, "c": 14.968}, "sites": [["Ge", "18f", 0.01, 0.1718, 0.3402], ["Ge", "18f", 0.0614, 0.6048, 0.6069], ["Ir", "6c", 0, 0, 0.2532], ["Ir", "18f", 0.001, 0.4974, 0.749], ["Se", "18f", 0.0241, 0.187, 0.8344], ["Se", "18f", 0.051, 0.5965, 0.0967]], "relaxed_in": "r²SCAN", "starting_structure": "a calculated one from the Materials Project"}, "ground_state": {"method": "r²SCAN", "program": "dft", "energy_above_hull_meV_per_atom": 0, "magnetic_order": "none"}, "notes_on_the_results": {"notes": ["Two bands meet at the conduction bottom.", "The remaining notes are on the crystal's structure and ground state.", "At its size, the gap in r²SCAN is typically 20 to 40% too narrow, by our tests, and can be under half the real one."]}, "run_times": {"this_property": ["r²SCAN single point with band energies, 6 runs (32 atoms, 54 k-points): from 22 s (bands at 19 k-points) to 2.5 min (bands at 320 k-points) on 16 vCPUs (AMD EPYC), summing to 9.7 min.", "BoltzTraP2, band interpolation and Boltzmann transport (32 atoms, 7 bands, 653 irreducible k-points): 14 s on 4 vCPUs (AMD EPYC).", "Together these used 2.6 vCPU-hours."]}}